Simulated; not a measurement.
{"formula": "Ta4NiB", "space_group": "P4/mcc", "property": "plasma frequency and Fermi velocity", "method": {"name": "r²SCAN", "program": "The DFT code and BoltzTraP2 26.3.1", "known_error": "In our tests on 28 metals, its plasma frequencies missed the measured ones by 13% in the median and were mostly too high, most of all in the magnets Fe and FeSn, at 1.7 and 2.6 times the measured."}, "notes": ["BoltzTraP2 interpolated the bands from 294 irreducible k-points. The sums over the Fermi surface are at 300 K, without spin–orbit coupling. The plasma frequency is Drude's, unscreened. All electrons are taken to have one mean free path λ, which isn't calculated. Correlations that make electrons heavier are left out."], "values": {"plasma_frequency_eV": 2.62, "rms_fermi_velocity_1e5_m_per_s": 3.02, "resistivity_times_mean_free_path_1e-16_ohm_m2": 23.8, "lowest_plasma_frequency_eV": 2.29, "highest_plasma_frequency_eV": 3.2, "resistivity_times_mean_free_path_along_best_axis_1e-16_ohm_m2": 16.9, "resistivity_times_mean_free_path_along_worst_axis_1e-16_ohm_m2": 29.8}, "structure": {"cell": {"a": 5.976, "c": 4.868}, "sites": [["Ta", "8m", 0.174, 0.3503, 0], ["Ni", "2a", 0, 0, 0.25], ["B", "2c", 0.5, 0.5, 0.25]], "relaxed_in": "r²SCAN", "starting_structure": "a calculated one, made by putting other elements into a structure from the Materials Project or the Crystallography Open Database and relaxing it with the learned potential PET-OMat"}, "ground_state": {"method": "r²SCAN", "program": "dft", "energy_above_hull_meV_per_atom": 31, "magnetic_order": "none"}, "notes_on_the_results": {"notes": ["The plasma frequency is 2.29 eV in the ab plane and 3.20 along c, with a root mean square of 2.62. On their own k-mesh, these sums have 0.42 states per eV and atom at the Fermi level.", "The resistivity times λ is 29.8 × 10⁻¹⁶ Ω m² in the ab plane and 16.9 along c, with a harmonic mean of 23.8."]}, "run_times": {"this_property": ["r²SCAN single point with band energies (12 atoms, 250 k-points, bands at 58 k-points): 20 s on 4 vCPUs (AMD EPYC).", "r²SCAN single point with band energies, 4 runs (12 atoms, 250 k-points): from 10 s (bands at 125 k-points) to 22 s (bands at 320 k-points) on 16 vCPUs (AMD EPYC), summing to 62 s.", "BoltzTraP2, band interpolation and Boltzmann transport, 3 runs (12 atoms): from 3 s (10 bands, 58 irreducible k-points) to 4 s (9 bands, 294 irreducible k-points) on 4 vCPUs (Intel Xeon), summing to 10 s.", "Together these used 19 vCPU-minutes."]}}